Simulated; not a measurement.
{"formula": "Ba2SnIr3O12", "space_group": "C2", "property": "effective masses", "method": {"name": "r²SCAN without spin–orbit coupling or phonons, as the bare bands' conductivity masses, averaged over each edge's carriers at 300 K", "program": "The DFT code and BoltzTraP2 26.3.1", "known_error": "We have no test on magnets or on bands as narrow as its holes', whose masses depend strongly on the functional, and whose real carriers often hop as small polarons."}, "notes": ["A carrier's mass is the harmonic mean over directions.", "The distance to the next band is the least at one k-point, among the states within 0.1 eV of the edge.", "The moments are held in their order, which a real crystal may have lost at 300 K. Another order, even of nearly the same energy, can halve or double a heavy mass.", "The remaining notes are on the crystal's structure and ground state.", "The ground state's band edges weren't searched for again with spin–orbit coupling, so its gap with that may be too wide. The ground state's two gaps alone don't show whether spin–orbit coupling has inverted the bands.", "With spin–orbit coupling a gap in r²SCAN is usually too narrow, unless the bands are inverted, so it needn't be nearer the real one than the gap without.", "The magnetic orders were compared without spin–orbit coupling, which is strong on Ir, and can change which is lowest.", "r²SCAN can choose the wrong magnetic order, or give one to a crystal that really has none."], "caution": "Some of these results are doubtful; see the notes after them.", "structure": {"cell": {"a": 12.383, "b": 7.115, "c": 7.253, "beta": 125.75}, "sites": [["Ba", "4c", 0.1083, 0, 0.3567], ["Sn", "2a", 0, 0.5673, 0], ["Ir", "2b", 0, 0.5768, 0.5], ["Ir", "4c", 0.2478, 0.3282, 0.0053], ["O", "4c", 0.0874, 0.5951, 0.3462], ["O", "4c", 0.1143, 0.7838, 0.6752], ["O", "4c", 0.1149, 0.386, 0.6949], ["O", "4c", 0.1213, 0.7944, 0.0588], ["O", "4c", 0.1333, 0.3527, 0.102], ["O", "4c", 0.177, 0.0776, 0.8972]], "relaxed_in": "r²SCAN", "starting_structure": "a calculated one from the Alexandria database"}, "values": {"electron_mass_mₑ": 2.9, "electron_masses_by_direction_mₑ": {"at 20° from the normal to the ab plane": 1.5, "along b": 3.1, "along [10−1]": 18}, "electron_density_of_states_mass_mₑ": 4.7, "effective_density_of_conduction_states_at_300_K_per_cm3": 2.6e+20, "distance_to_the_next_conduction_band_of_its_spin_eV": 0.04, "hole_mass_mₑ": 5.5, "hole_masses_by_direction_mₑ": {"along b": 2.8, "at 19° from the normal to the ab plane": 8.1, "at 19° from a": 17}, "hole_density_of_states_mass_mₑ": 11, "effective_density_of_valence_states_at_300_K_per_cm3": 9.3e+20, "distance_to_the_next_valence_band_of_its_spin_eV": 0.0}, "ground_state": {"method": "r²SCAN", "program": "dft", "energy_above_hull_meV_per_atom": 86, "magnetic_order": "antiferromagnetic"}, "notes_on_the_results": {"notes": ["Spin–orbit coupling, which is left out, takes much of r²SCAN's gap, so the real masses may be far from these, and even several times lighter.", "The gap of these bands, 0.21 eV, is well under HSE06's, 1.11, but HSE06 can overstate the gaps of such compounds, so either may be the nearer.", "The real crystal may be a metal, without these band edges.", "The magnetic cell is twice as large as the crystal's primitive cell. That folds the bands, so the next band can be the same one, brought from another wavevector.", "The remaining notes are on the crystal's structure and ground state.", "The crystal's relaxation began in space group R-3m with 18 atoms in the primitive cell, and didn't keep that symmetry.", "Without a U, the gap in r²SCAN of a compound with moments on an open d shell can be several times too narrow."]}, "run_times": {"this_property": ["r²SCAN single point with band energies, 7 runs (36 atoms, 72 k-points, spin-polarised): from 47 s (bands at 14 k-points) to 7.5 min (bands at 320 k-points) on 16 vCPUs, summing to 25 min.", "BoltzTraP2, band interpolation and Boltzmann transport (36 atoms, 22 bands, 482 irreducible k-points): 18 s on 4 vCPUs (Intel Xeon).", "Together these used 6.7 vCPU-hours."]}}